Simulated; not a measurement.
{"formula": "Y2RuSnSi", "space_group": "C2/m", "property": "band gap", "method": {"name": "HSE06, without phonons or spin–orbit coupling", "program": "dft", "known_error": "In our tests HSE06 closed several narrow gaps, of up to 0.3 eV, and an optical one of 0.75 eV. A zero can also be false where the real crystal has a lower symmetry."}, "values": {"band_gap_eV": 0.0, "band_gap_with_spin_orbit_eV": null}, "structure": {"cell": {"a": 10.949, "b": 4.286, "c": 10.606, "beta": 118.43}, "sites": [["Y", "4i", 0.0011, 0, 0.1579], ["Y", "4i", 0.1889, 0, 0.6252], ["Ru", "4i", 0.2642, 0, 0.1156], ["Sn", "4i", 0.4799, 0, 0.6284], ["Si", "4i", 0.346, 0, 0.9375]], "relaxed_in": "r²SCAN", "starting_structure": "a calculated one from the Open Quantum Materials Database"}, "ground_state": {"method": "r²SCAN", "program": "dft", "energy_above_hull_meV_per_atom": 54, "band_gap_eV": 0.0, "band_gap_with_spin_orbit_eV": 0.0, "magnetic_order": "none"}, "notes_on_the_results": {"notes": ["HSE06 with spin–orbit coupling wasn't run, since so plain a metal would have no gap with it either."]}, "run_times": {"this_property": ["HSE06 single point with band energies (10 atoms, 100 k-points, bands at 9 k-points): 37 s on 16 vCPUs (AMD EPYC)."]}}